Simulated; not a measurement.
{"formula": "YbUPo4", "space_group": "Imm2", "property": "band gap", "method": {"name": "HSE06, without phonons or spin–orbit coupling", "program": "dft", "known_error": "In our tests HSE06 left no gap in two magnets that are measured to have one of about 1 eV or more."}, "notes": ["The calculation keeps the crystal's symmetry, so it could miss a gap that needs orbitals or charges to order, or atoms to pair.", "The remaining notes are on the crystal's structure and ground state.", "One compound that might be among its lowest competing phases, U₁₁Po₂₀ (structure by analogy, space group P4, with 31 atoms in its primitive cell), went uncalculated, so the energy above the hull may be too low.", "Nearly all the compounds of Po from which the hull is built are copies of like elements' compounds, so a missing competing phase is likelier than usual.", "r²SCAN binds trivalent Yb too weakly, by about 0.6 eV for each Yb atom beyond its usual error, and divalent YbCl₂ by 0.4, in our tests against measurement. It also puts Yb's filled 4f levels too high, which narrows the gap of a compound of divalent Yb or closes it.", "A partly filled 5f shell has several states in r²SCAN, and a calculation can end in one that is up to 0.1 eV per atom above the lowest, with another gap and another ranking of the magnetic orders. In our tests, r²SCAN's volumes for metals with moments on uranium ran from 4% too small to 7% too large.", "Spin–orbit coupling, which is left out, splits the 5f bands of uranium, and DFT can miss strong correlation in them, so the real states at the Fermi level may be quite different.", "r²SCAN+rVV10 can give a metal moments that are too large, or that the real one lacks, and can choose the wrong order."], "caution": "The crystal's structure or ground state is in some doubt; see the notes after the results.", "structure": {"cell": {"a": 4.324, "b": 6.333, "c": 14.592}, "sites": [["Yb", "2a", 0, 0, 0], ["U", "2a", 0, 0, 0.2814], ["Po", "2b", 0, 0.5, 0.3446], ["Po", "2b", 0, 0.5, 0.9397], ["Po", "4d", 0, 0.2539, 0.6468]], "relaxed_in": "r²SCAN+rVV10", "starting_structure": "a guess, made by putting other elements into another crystal's structure, with its cell estimated from like compounds, by learned potentials and a fit to DFT's volumes"}, "values": {"band_gap_eV": 0.0}, "ground_state": {"method": "r²SCAN+rVV10", "program": "dft", "energy_above_hull_meV_per_atom": 39, "band_gap_eV": 0.0, "magnetic_order": "antiferromagnetic", "kind_of_order_is_decided_in_this_method": false}, "notes_on_the_results": {"notes": ["The remaining notes are on the crystal's structure and ground state.", "The ground state's moments on uranium are the spins alone, without the orbital moments that spin–orbit coupling brings. The real moments on uranium, and their order, may be quite different, and in many such metals they vanish.", "The magnetic order is undecided, since the lowest states are too close to rank with confidence."]}, "run_times": {"this_property": ["HSE06 single point with band energies (12 atoms, 40 k-points, bands at 9 k-points, spin-polarised): 4.3 h on 32 vCPUs (Intel Xeon).", "PBEsol+U single point, with its SCF unconverged (12 atoms, 8 k-points, spin-polarised): 94 s on 4 vCPUs (Intel Xeon).", "PBEsol+U single point, 3 runs (12 atoms, 8 k-points, spin-polarised): 52 s to 10 min each on 4 vCPUs (Intel Xeon), summing to 12 min.", "PBEsol+U search for the lowest filling of the orbitals (12 atoms, 8 k-points, spin-polarised, light settings): 12 min on 4 vCPUs (Intel Xeon).", "HSE06 single point with band energies, with its SCF unconverged, 2 runs (12 atoms, 40 k-points, bands at 9 k-points, spin-polarised): 5.2 to 12 min each on 32 vCPUs (Intel Xeon).", "Together these used 147 vCPU-hours."]}}